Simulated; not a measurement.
{"formula": "CaCu2F8", "space_group": "I422", "property": "elastic stiffness", "method": {"name": "r²SCAN, from the stresses under strains of about 1% with the atoms relaxed, at 0 K", "program": "dft", "known_error": "In our tests of r²SCAN on semiconductors and insulators without moments, the bulk modulus was typically 6% from the measured one (167 crystals), and the shear modulus 4%, mostly too high (57)."}, "notes": ["The constants are the independent ones, in Voigt's notation, with x along a and y in the plane of a and b.", "The first three moduli are a polycrystal's, as Hill's means of Reuss's and Voigt's bounds, and they give the sound speeds and the Debye temperature. The hydrostatic bulk modulus is a single crystal's, in the limit of zero pressure. The minimum conductivity is Cahill's estimate of what vibrations alone would carry in the same solid fully disordered, at high temperature, and isn't the crystal's.", "An elastically stable crystal can still have unstable vibrations.", "The remaining notes are on the crystal's structure and ground state.", "In our tests on oxides and fluorides of Cu or Ag that is beyond divalent, the gap in r²SCAN was typically 45 to 65% narrower than HSE06's, which may itself be too wide."], "caution": "Some of these results are doubtful; see the notes after them.", "structure": {"cell": {"a": 5.328, "c": 10.213}, "sites": [["Ca", "2a", 0, 0, 0], ["Cu", "4d", 0, 0.5, 0.25], ["F", "16k", 0.1607, 0.327, 0.8698]], "relaxed_in": "r²SCAN", "starting_structure": "a calculated one from the Alexandria database"}, "values": {"bulk_modulus_GPa": 39.0, "shear_modulus_GPa": 7.0, "young_modulus_GPa": 19.8, "poisson_ratio": 0.42, "elastically_stable": true, "elastic_constants_GPa": {"C11": 42.4, "C12": 39.8, "C13": 27.4, "C33": 82.3, "C44": 2.4, "C66": 25.9}, "density_g_per_cm3": 3.66, "hydrostatic_bulk_modulus_GPa": 38.4, "bulk_modulus_bounds_GPa": [38.4, 39.6], "shear_modulus_bounds_GPa": [3.0, 11.0], "universal_anisotropy_index": 13, "bulk_over_shear_modulus": 5.56, "young_moduli_along_x_y_z_GPa": [5.0, 5.0, 64.0], "linear_compressibilities_along_x_y_z_per_TPa": [10.4, 10.4, 5.21], "longitudinal_sound_speed_km_per_s": 3.64, "transverse_sound_speed_km_per_s": 1.38, "mean_sound_speed_km_per_s": 1.57, "debye_temperature_K": 198, "minimum_lattice_thermal_conductivity_W_per_m_K": 0.64}, "ground_state": {"method": "r²SCAN", "program": "dft", "energy_above_hull_meV_per_atom": 75, "magnetic_order": "none"}, "notes_on_the_results": {"notes": ["The crystal is so anisotropic that its polycrystal's shear modulus, and what follows from that, is only a rough guide.", "The remaining notes are on the crystal's structure and ground state.", "The crystal's relaxation began in space group I222 with 11 atoms in the primitive cell, and ended within 0.03 Å of the higher symmetry of space group I422."]}, "run_times": {"this_property": ["r²SCAN relaxation in a fixed cell for the elastic constants, 6 runs (11 atoms, 128 k-points): from 14 s (4 steps) to 17 s (5 steps) on 16 vCPUs (AMD EPYC), summing to 95 s.", "r²SCAN relaxation in a fixed cell for the elastic constants (11 atoms, 128 k-points, 1 step): 14 s on 4 vCPUs (AMD EPYC).", "Together these used 26 vCPU-minutes."]}}